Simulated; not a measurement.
{"property": "core-level binding energies and their shifts (XPS)", "surface": "hydroxylated rutile SnO₂(110), with 4.7 terminal OH and 4.7 bridging OH per nm²", "species": "The face's own top atoms, with nothing added.", "structure_from": "r²SCAN+rVV10 in our DFT code relaxed it.", "series": ["Core levels of hydroxylated crystalline oxides, changing the oxide", "Core levels of rutile SnO₂(110), changing how the surface is ended"], "slab": "The slab was cut from the bulk crystal, with 4 trilayers, of which the lowest 2 are held. Water was split on it, at places that were sought with the learned potential PET-MAD and ranked in r²SCAN+rVV10. Its back has the same ending, which is held too. Here its cell has 24 H, 108 O and 48 Sn in all, on 1.29 nm². Binding on this face changes with the number of layers. On the bare slab, split water is bound about 0.1 eV (6%) more weakly than with five or six.", "definition": "A binding energy is the energy that takes one electron out of that atom's core shell, with the other electrons relaxed and the nuclei held, as in the main line of an X-ray photoelectron spectrum (XPS). It counts from the clean face's vacuum level, with the substrate's own lines held where they are on the clean face, as spectra are aligned in practice. A measured spectrum counts from the sample's Fermi level, and so lies several eV lower, so it's the distances between the lines here, the substrate's included, that compare with one. A shift is this line less the other, so that a positive one is a higher binding energy. Its initial-state part is the change in the depth of the shell's Kohn–Sham level without a hole, and its final-state part is the rest, which is negative where the hole is better screened. Satellites, multiplets and vibrations are left out.", "method": "Plane-wave PAW DFT in VASP 6.6.1, in r²SCAN, HSE06 and PBEsol, all on that one structure, with a cutoff of 450 eV, real-space projectors, Gaussian smearing of 0.05 eV, the Γ point, and the Coulomb kernel cut off across the vacuum. The PAW files are H, O and Sn_d. Each energy is the difference of two self-consistent total energies, with and without the hole (ΔSCF). The hole is spherical and has no spin, and the rest of the core is frozen. The runs have no spin. The electron leaves the slab. Our own classical correction turns the thin slab, with a hole in every cell, into a thick solid with one hole. It treats the hole as a charge in a layered dielectric (after Komsa and Pasquarello, Phys. Rev. Lett. 110, 095505, 2013), whose permittivity is the slab's own answer to a field in r²SCAN. With a hole the bands' fillings are held, with few or no empty bands, so VASP's warnings of too few bands and of their order are expected. The energy is minimised until a step gains under 3 meV, or for at most 16 steps (twice, if those still gain over 30), in PBEsol from the ground state's orbitals, and then in each other functional from the last one's. That aims at the state which grows out of the ground state, though where the hole pulls an empty level down, electrons can drift into it. Charges are Bader's, from critic2, and count the hole's own. They're only a rough guide to a shift, since a hole makes its atom's basin swell, and the border between two atoms of one element moves easily. A bond here is a distance within about 0.4 Å of the sum of two covalent radii.", "scale": "The calculation gives only differences, so each functional is made to match one measured line of each element, which no shift depends on: O 1s at 539.9 eV in H2O gas (as given by Ozaki et al., 2016); Sn 3d5/2 at 484.9 eV from the Fermi level in white tin (as given by the X-Ray Data Booklet), with HSE06 made to match r²SCAN on SnMe4 gas instead. ", "known_errors": "Our lab check was on OH, water and small molecules on oxides, half of them on TiO₂. r²SCAN missed 14 measured shifts between two lines of one element in one sample by 0.30 eV on average, or 11% of their mean size (HSE06 by 0.31 eV and PBEsol by 0.29 eV), and by 1.1 at most, and had the right sign in 14 of the 14 of 0.2 eV or more. It missed 4 distances between lines of unlike elements by 0.34 eV on average, or 0.16% (HSE06 by 0.26 eV and PBEsol by 0.53 eV), and by 0.5 at most. That met our own marks. It had no case like this one, with such a species on this sort of substrate, so these values' errors may be larger. The scale of Sn is set in a metallic crystal, and carries over to other materials less well. On such scales r²SCAN's binding energies of gases were off from measurements by -0.1 to +0.1 eV for Sn, -1.2 to -0.3 eV for Ti, -1.1 to -0.3 eV for Cr, +0.3 to +0.4 eV for Fe and +0.2 to +0.9 eV for Co (at most 0.3%), and no other element was tested. A distance between such a line and another element's has that error too, and shifts between like compounds should be surer. On the molecules by which we chose the PAW files, r²SCAN's shifts differed on average from those of all-electron PySCF, whose whole core relaxes, by 0.03 eV for O (2%; 8 molecules; 0.05 eV in the final-state part alone) and 0.03 eV for Sn (1%; 5 molecules; 0.17 eV in the final-state part alone). In tests on a few insulators and semiconductors, a line moved by 0.03 eV on average and 0.16 at most with the holes twice as far apart, at the same coverage (21 holes, in PBEsol); by 0.03 eV on average and 0.10 at most with a thicker slab (9 holes, in PBEsol); by 0.01 eV on average and 0.08 at most with a finer k-mesh (15 holes, in PBEsol); by 0.03 eV on average and 0.13 at most with a cutoff of 600 eV and exact projectors (9 holes, in r²SCAN). Between our thin slabs of one compound, the distance of the substrate's own lines from each other varies by up to about 0.4 eV (0.7 in SrTiO₃). A line also depends on its structure: bonds 0.02 Å shorter moved one molecule's Hf 4f by 0.22 eV.", "substrate": {"about": "Its own lines are of a hole on one atom near the clean slab's middle, which is only 7 Å under its outermost atoms, moved by their initial-state shifts to the mean of that element's atoms there.", "binding_energy_eV": {"Sn 3d5/2": {"r²SCAN": 492.1, "HSE06": 492.29, "PBEsol": 491.76}, "O 1s": {"r²SCAN": 536.0, "HSE06": 536.03, "PBEsol": 535.94}}, "electronic_permittivity_in_the_slab's_middle_in_r²SCAN": 3.9}, "lines": [{"line": "O 1s", "atom": "O1", "which_is": "O bonded to H and Sn", "atoms_like_it_with_itself": 6, "bond_lengths_ang": {"H": [0.97], "Sn": [2.02]}, "hydrogen_bonds": ["accepted from O, 1.73 Å from the H"], "height_over_the_clean_face's_outermost_heavy_atom_ang": 0.0, "binding_energy_eV": {"r²SCAN": 536.67, "HSE06": 536.67, "PBEsol": 536.59}, "shifts": [{"from": "the substrate's own line", "eV": {"r²SCAN": 0.67, "HSE06": 0.64, "PBEsol": 0.65}, "initial-state_part_in_r²SCAN_eV": -0.45, "final-state_part_in_r²SCAN_eV": 1.12}], "in_r²SCAN": {"bader_charge_without_and_with_the_hole_e": [-1.27, -0.78], "correction_for_the_hole's_images_already_included_eV": 3.01}}, {"line": "Sn 3d5/2", "atom": "Sn2", "which_is": "Sn bonded to 6 O", "atoms_like_it_with_itself": 12, "bond_lengths_ang": {"O": [2.02, 2.06, 2.07, 2.08, 2.09, 2.09]}, "height_over_the_clean_face's_outermost_heavy_atom_ang": -2.0, "binding_energy_eV": {"r²SCAN": 492.19, "HSE06": 492.36, "PBEsol": 491.86}, "shifts": [{"from": "the substrate's own line", "eV": {"r²SCAN": 0.09, "HSE06": 0.08, "PBEsol": 0.09}, "initial-state_part_in_r²SCAN_eV": -0.11, "final-state_part_in_r²SCAN_eV": 0.2}], "in_r²SCAN": {"bader_charge_without_and_with_the_hole_e": [2.56, 2.88], "range_of_the_like_atoms'_initial-state_shifts_from_this_one_eV": [0.0, 0.28], "correction_for_the_hole's_images_already_included_eV": 2.84}}, {"line": "O 1s", "atom": "O3", "which_is": "O bonded to H and 2 Sn", "atoms_like_it_with_itself": 6, "bond_lengths_ang": {"H": [1.0], "Sn": [2.1, 2.11]}, "hydrogen_bonds": ["donated to O, 1.73 Å from the H"], "height_over_the_clean_face's_outermost_heavy_atom_ang": -0.7, "binding_energy_eV": {"r²SCAN": 537.29, "HSE06": 537.33, "PBEsol": 537.14}, "shifts": [{"from": "the substrate's own line", "eV": {"r²SCAN": 1.28, "HSE06": 1.29, "PBEsol": 1.2}, "initial-state_part_in_r²SCAN_eV": 0.56, "final-state_part_in_r²SCAN_eV": 0.72}], "in_r²SCAN": {"bader_charge_without_and_with_the_hole_e": [-1.3, -0.83], "correction_for_the_hole's_images_already_included_eV": 2.91}}, {"line": "O 1s", "atom": "O4", "which_is": "O bonded to 3 Sn", "atoms_like_it_with_itself": 6, "bond_lengths_ang": {"Sn": [2.05, 2.09, 2.09]}, "height_over_the_clean_face's_outermost_heavy_atom_ang": -1.8, "binding_energy_eV": {"r²SCAN": 536.32, "HSE06": 536.35, "PBEsol": 536.26}, "shifts": [{"from": "the substrate's own line", "eV": {"r²SCAN": 0.32, "HSE06": 0.32, "PBEsol": 0.32}, "initial-state_part_in_r²SCAN_eV": 0.2, "final-state_part_in_r²SCAN_eV": 0.12}], "in_r²SCAN": {"bader_charge_without_and_with_the_hole_e": [-1.28, -0.79], "correction_for_the_hole's_images_already_included_eV": 2.84}}, {"line": "O 1s", "atom": "O5", "which_is": "O bonded to 3 Sn", "atoms_like_it_with_itself": 6, "bond_lengths_ang": {"Sn": [2.04, 2.07, 2.08]}, "height_over_the_clean_face's_outermost_heavy_atom_ang": -2.2, "binding_energy_eV": {"r²SCAN": 536.01, "HSE06": 536.04, "PBEsol": 535.96}, "shifts": [{"from": "the substrate's own line", "eV": {"r²SCAN": 0.01, "HSE06": 0.01, "PBEsol": 0.02}, "initial-state_part_in_r²SCAN_eV": -0.19, "final-state_part_in_r²SCAN_eV": 0.2}], "in_r²SCAN": {"bader_charge_without_and_with_the_hole_e": [-1.29, -0.8], "correction_for_the_hole's_images_already_included_eV": 2.83}}, {"line": "O 1s", "atom": "O6", "which_is": "O bonded to 3 Sn", "atoms_like_it_with_itself": 6, "bond_lengths_ang": {"Sn": [2.05, 2.05, 2.06]}, "height_over_the_clean_face's_outermost_heavy_atom_ang": -3.3, "binding_energy_eV": {"r²SCAN": 536.24, "HSE06": 536.27, "PBEsol": 536.17}, "shifts": [{"from": "the substrate's own line", "eV": {"r²SCAN": 0.24, "HSE06": 0.24, "PBEsol": 0.23}, "initial-state_part_in_r²SCAN_eV": 0.11, "final-state_part_in_r²SCAN_eV": 0.13}], "in_r²SCAN": {"bader_charge_without_and_with_the_hole_e": [-1.29, -0.8], "correction_for_the_hole's_images_already_included_eV": 2.78}}], "agreement_of_the_functionals": {"shifts_whose_sign_they_agree_on": 4, "shifts_whose_sign_they_disagree_on": 0, "other_shifts_within_0.1_eV_of_zero_in_one_or_more": 2, "their_mean_span": "0.03 eV, or 7% of the shifts' mean size"}, "structure": {"about": "In Å, with z along the outward normal. The atoms with lines are numbered, and the slab's nearest atoms follow.", "cell_ang": [[11.709, 0.0, 0.0], [4.018, 10.997, 0.0], [0.0, 0.0, 25.0]], "atoms": ["O1 0.00 0.00 0.00", "Sn2 -0.97 6.85 -1.95", "O3 -1.56 2.12 -0.66", "O4 1.11 6.67 -1.80", "O5 0.82 1.49 -2.19", "O6 0.90 4.19 -3.30", "H -0.53 -0.68 0.44", "H -1.03 1.37 -0.25", "Sn 0.26 -0.48 -1.95", "O -1.23 7.33 0.00", "Sn -0.34 3.17 -2.02", "Sn 2.28 5.00 -2.02", "Sn 0.98 4.06 -5.36", "O -0.88 6.72 -4.01", "O -0.41 8.83 -2.19", "O -3.03 6.99 -2.19", "Sn 2.88 1.35 -1.95", "Sn 1.66 8.68 -1.95", "O -1.51 4.84 -1.80", "Sn -2.96 1.33 -2.02", "H 2.09 1.15 0.44", "H -1.76 6.65 0.44", "O -1.73 2.35 -3.30", "O 1.06 3.95 -0.66", "O 2.33 -0.66 -1.80", "H 1.59 3.20 -0.25", "O 2.97 1.23 -4.01", "O 0.34 -0.61 -4.01", "H -2.25 8.70 -0.25", "O -1.80 -0.34 -2.19"]}, "run_times": ["the ground state of a slab in VASP, in PBEsol and then r²SCAN and then HSE06, with its answer to a field (180 atoms): 5,221 s on 16 vCPUs (AMD EPYC).", "a core hole of a slab in VASP, in PBEsol and then r²SCAN and then HSE06, 8 runs (180 atoms): 2,718 to 5,978 s each on 16 vCPUs (AMD EPYC, Intel Xeon)."]}